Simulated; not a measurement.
{"formula": "Sr2CuRhO6", "space_group": "I4/m", "property": "electric field gradients and quadrupole couplings", "method": {"name": "r²SCAN", "program": "dft", "known_error": "In our tests on 74 crystals, none a known magnet or with a U, 83 quadrupole couplings lay typically 10% from the measured ones, but small ones can be far off, and in four salts with nearly degenerate d orbitals Fe's Mössbauer splittings were mostly 1.6 to 3 times too large."}, "notes": ["The gradients are for atoms at rest. Vzz is the tensor's principal value of largest size. A coupling is the size of eQVzz/h, for the isotope's tabulated quadrupole moment Q (Stone, IAEA, INDC(NDS)-0833, 2021). A site's number counts its element's sites in the structure's order.", "The gradients are those of the magnetic state, whose order, uneven filling of the orbitals or slight distortion can give a site a gradient or an asymmetry that the structure's symmetry forbids. Where it makes a site's atoms differ, the largest is given. An NQR line leaves out the hyperfine field of that order, which would split it.", "The remaining notes are on the crystal's structure and ground state.", "Without a U, r²SCAN can turn an insulating oxide or halide with moments into a metal.", "r²SCAN can give a metal moments that are too large, or that the real one lacks, and can choose the wrong order."], "caution": "Some of these results are doubtful; see the notes after them.", "values": {"sites": {"Sr": {"Vzz_1e21_V_per_m2": -5.18, "asymmetry": 0.0, "isotope": "87Sr", "quadrupole_coupling_size_MHz": 38.2, "highest_NQR_line_MHz": 6.37}, "Cu": {"Vzz_1e21_V_per_m2": -4.49, "asymmetry": 0.0, "Vzz_axis": "along c (towards a neighbouring O)", "isotope": "63Cu", "quadrupole_coupling_size_MHz": 23.9, "highest_NQR_line_MHz": 12.0}, "Rh": {"Vzz_1e21_V_per_m2": 5.24, "asymmetry": 0.0}, "O1": {"Vzz_1e21_V_per_m2": 11.7, "asymmetry": 0.0, "isotope": "17O", "quadrupole_coupling_size_MHz": 7.22, "highest_NQR_line_MHz": 2.17}, "O2": {"Vzz_1e21_V_per_m2": 11.2, "asymmetry": 0.0, "isotope": "17O", "quadrupole_coupling_size_MHz": 6.92, "highest_NQR_line_MHz": 2.08}}}, "structure": {"cell": {"a": 5.436, "c": 8.094}, "sites": [["Sr", "4d", 0, 0.5, 0.25], ["Cu", "2a", 0, 0, 0], ["Rh", "2b", 0, 0, 0.5], ["O", "4e", 0, 0, 0.2597], ["O", "8h", 0.2037, 0.2999, 0]], "relaxed_in": "r²SCAN", "starting_structure": "a calculated one from the Open Quantum Materials Database"}, "ground_state": {"method": "r²SCAN", "program": "dft", "energy_above_hull_meV_per_atom": 25, "magnetic_order": "ferromagnetic"}, "notes_on_the_results": {"notes": ["By Löwdin's projections, Cu's d orbitals hold 9.15 electrons, and dxy + dx²−y² − (dxz + dyz)/2 − dz² is −0.20, with z along the axis of Vzz. These counts move charge from anions to cations, so they compare only between sites with like neighbours, and to about 0.03 electron. A positive imbalance makes Vzz more positive, but uneven p orbitals, which aren't counted, often outweigh it.", "At Sr, Rh, O1 and O2, a coarser mesh of k-points may change the gradient by up to a quarter, or by 0.04 × 10²¹ V/m² where it is small.", "The remaining notes are on the crystal's structure and ground state.", "The crystal's relaxation began in space group P-1 with 10 atoms in the primitive cell, and ended within 0.03 Å of the higher symmetry of space group I4/m.", "The Cu and Rh ions lie on a symmetry axis and, by a rough count from the net moment, may have their d level partly filled. Uniform strains that split it led to no clearly lower state, but no run started from a Jahn–Teller distortion that alternates from ion to ion. So r²SCAN could have missed a gap that needs such a distortion, or an order of the orbitals or charges.", "The ground state leaves out spin–orbit coupling, which is strong on Rh, and can change or remove the moments, and with them the order and any gap."]}, "run_times": {"this_property": ["r²SCAN single point with electric field gradients, 2 runs (10 atoms, spin-polarised): 27 s (12×12×12 k-mesh) and 70 s (15×15×15 k-mesh) on 16 vCPUs (AMD EPYC).", "r²SCAN single point (10 atoms, 784 k-points, spin-polarised): 26 s on 16 vCPUs (AMD EPYC).", "Together these used 33 vCPU-minutes."]}}